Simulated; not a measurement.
{"formula": "Zr2N2S", "space_group": "P6_3/mmc", "property": "surface energy and band edges", "of": {"face": "(1 0 -1 0)", "termination": "half a plane of S, with ZrN at 1.04 Å beneath it as cut"}, "method": {"name": "r²SCAN on a slab, with HSE06 for the band edges that are marked so", "program": "dft", "known_error": "In our tests on ten faces, ionisation energies were on average 0.4 eV off in HSE06 and 0.8 in r²SCAN, and up to 1.1 and 1.7 too low (MgO), and seven faces' affinities 0.3 and 0.4 eV off on average, and up to 0.9 and 1.2; the surface energy is untested."}, "notes": ["The cut leaves half of one plane on each side, and a face that ends in a whole plane can have very different values.", "The cut breaks 8.6 Zr–N (2.13 Å) and 8.6 Zr–S (2.83 Å) bonds per nm², for the two new faces together.", "The slab is bare and stoichiometric. A learned potential (PET-OMat) chose its cut and starting positions, from which r²SCAN relaxed it, with its middle held. A reconstruction may have been missed."], "values": {"surface_energy_J_per_m2": 1.27, "ionisation_energy_eV": 5.31, "electron_affinity_eV": 4.41, "ionisation_energy_hse06_eV": 5.65, "electron_affinity_hse06_eV": 4.22, "gap_at_face_eV": 0.9, "tensile_surface_stress_averaged_over_directions_N_per_m": 2.0, "outer_atoms_move_out_from_slab_middle_A": {"S": 0.06}}, "structure": {"cell": {"a": 3.617, "c": 12.87}, "sites": [["Zr", "4f", "1/3", "2/3", 0.1021], ["N", "4f", "1/3", "2/3", 0.5677], ["S", "2b", 0, 0, 0.25]], "relaxed_in": "r²SCAN", "starting_structure": "a measured one from the Crystallography Open Database", "slab": {"atoms": 60, "thickness_A": 18.8, "surface_cell": {"a": 3.62, "b": 12.87, "gamma": 90.0}}}, "ground_state": {"method": "r²SCAN", "program": "dft", "energy_above_hull_meV_per_atom": 0, "magnetic_order": "none"}, "notes_on_the_results": {"notes": ["The remaining notes are on the crystal's structure and ground state.", "At its size, the gap in r²SCAN is typically 20 to 40% too narrow, by our tests, and can be under half the real one."]}, "run_times": {"this_property": ["The learned potential PET-OMat, first guess at the structure, which DFT may not use (10 atoms): 12 s on 4 vCPUs (Intel Xeon).", "The learned potential PET-OMat, screening and relaxations of candidate slabs, 3 runs (at most 128 atoms): from 56 s (1 face) to 5.6 min (14 faces) on 16 vCPUs, summing to 7.6 min.", "r²SCAN relaxation in a fixed cell (20 atoms, 15 k-points, cell with vacuum, 7 steps): 22 s on 4 vCPUs (Intel Xeon 6975P-C).", "r²SCAN single point, 3 runs: from 9 s (10 atoms, 96 k-points) to 21 s (20 atoms, 24 k-points, cell with vacuum) on 4 vCPUs (Intel Xeon), summing to 44 s.", "r²SCAN relaxation in a fixed cell, 5 runs (cell with vacuum): from 16 s (40 atoms, 10 k-points, 6 steps) to 40 s (60 atoms, 14 k-points, 6 steps) on 16 vCPUs (AMD EPYC), summing to 1.9 min.", "r²SCAN single point, 5 runs (cell with vacuum): from 13 s (40 atoms, 10 k-points) to 24 s (60 atoms, 16 k-points) on 16 vCPUs (AMD EPYC), summing to 94 s.", "r²SCAN single point, 4 runs: from 13 s (40 atoms, 4 k-points, cell with vacuum) to 31 s (40 atoms, 12 k-points, cell with vacuum) on 4 vCPUs (AMD EPYC), summing to 78 s.", "r²SCAN single point with band energies, 3 runs (cell with vacuum): from 32 s (40 atoms, 24 k-points, bands at 26 k-points) to 45 s (60 atoms, 16 k-points, bands at 21 k-points) on 16 vCPUs (AMD EPYC), summing to 2.0 min.", "r²SCAN single point with band energies, 2 runs (10 atoms, bands at 1 k-point): 6 s (72 k-points) and 7 s (192 k-points) on 4 vCPUs (AMD EPYC).", "HSE06 single point with band energies (10 atoms, 192 k-points, bands at 1 k-point): 18 s on 16 vCPUs (AMD EPYC).", "HSE06 single point, 3 runs (cell with vacuum): from 22 s (20 atoms, 8 k-points) to 1.8 min (40 atoms, 10 k-points) on 16 vCPUs (AMD EPYC), summing to 2.7 min.", "Together these used 4.5 vCPU-hours.", "These runs were for 3 cuts of its faces together."]}}